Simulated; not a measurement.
{"formula": "Na2GeIr2S6", "space_group": "C2/m", "property": "refractive index and optical absorption", "method": {"name": "r²SCAN by independent particles, moved to HSE06's gap, without excitons, local fields, phonons or spin–orbit coupling", "program": "dft", "known_error": "In our tests on 54 crystals with direct gaps over 1.2 eV, it missed the refractive index measured below the gap by 3% on average, while Abbe numbers were about a quarter too high, and absorption near the edge was often only half the measured."}, "notes": ["If p, d or f levels of Ir form a band edge, spin–orbit coupling mixes them, which can brighten a weak or forbidden transition, though not one that parity forbids, and can shrink the spread between polarisations.", "If this gap lies between the filled and the empty d levels of Ir, excitations within that shell can absorb light far below it.", "The onsets share the error of HSE06's gap. In our tests on nine compounds of Pd, Pt or Ir without moments, none an oxide, fluoride or chloride, HSE06 missed the measured gap by 0.3 eV on average, either way.", "Coordinates of k are in the reciprocal axes of the conventional cell.", "The remaining notes are on the crystal's structure and ground state.", "The gap in r²SCAN is typically 20 to 30% too narrow, by our tests."], "caution": "Some of these results are doubtful; see the notes after them.", "values": {"refractive_index_at_long_wavelengths": 2.79, "electronic_permittivity": 7.78, "refractive_index_at_589_nm": 3.09, "refractive_index_at_589_nm_by_polarisation": {"perpendicular to the ab plane": 2.56, "along b": 3.3, "along a": 3.34}, "birefringence_at_long_wavelengths": 0.551, "birefringence_at_589_nm": 0.782, "abbe_number": null, "onset_of_direct_absorption_at_1_per_μm_eV": 2.66, "onset_above_band_gap_eV": 0.07, "onset_of_direct_absorption_at_10_per_μm_eV": 2.83, "direct_absorption_at_589_nm_per_μm": 0, "efficiency_of_an_ideal_solar_cell_0.5_μm_thick_by_direct_absorption_percent": 9.6}, "structure": {"cell": {"a": 6.151, "b": 10.737, "c": 6.833, "beta": 107.48}, "sites": [["Na", "4g", 0, 0.1651, 0], ["Ge", "2c", 0, 0, 0.5], ["Ir", "4h", 0, 0.3328, 0.5], ["S", "4i", 0.2766, 0, 0.3109], ["S", "8j", 0.2337, 0.1717, 0.6903]], "relaxed_in": "r²SCAN", "starting_structure": "a calculated one from the Alexandria database"}, "ground_state": {"method": "r²SCAN", "program": "dft", "energy_above_hull_meV_per_atom": 0, "magnetic_order": "none"}, "notes_on_the_results": {"notes": ["Every transition is moved up by 0.61 eV, which makes the least direct gap 2.60 eV, as in HSE06. That is also its band gap, to within 0.02 eV.", "The transition across r²SCAN's least direct gap, at a point near k = (0.6, 0, −0.6), is weak: its Kane energy 2|p|²/m is 0.12 eV, as a mean over polarisations. The first transition at that point whose mean Kane energy is 1 eV or more lies 2.13 eV higher.", "Some polarisation reaches 1 per μm at 2.63 eV, and at 2.78 eV all of them do, a spread of 0.15 eV. The first polarisation lies along b and the last perpendicular to the ab plane, 90° apart.", "Up to 10 eV, the mean ε₂, smoothed by 0.1 eV, has peaks of 12 at 4.3 eV, 9.0 at 6.9 eV and 8.4 at 7.9 eV.", "The mean index rises by 0.3814 from 656 to 486 nm, for an Abbe number of 5.5, which doesn't count, since the crystal absorbs at or near those wavelengths.", "Sunlight (AM1.5G) offers 5.2 mA/cm² above the band gap of 2.58 eV, of which a film 500 nm thick on a mirror, with no reflection at its front, absorbs 4.6. With only the radiative loss of a perfect absorber with that gap, a film's efficiency would be 9.6%.", "Spin–orbit coupling, which is left out, narrows the least direct gap by 0.05 eV, and may move the onsets by as much."]}, "run_times": {"this_property": ["HSE06 single point with band energies (11 atoms, 45 k-points, bands at 7 k-points): 8 s on 16 vCPUs (AMD EPYC).", "r²SCAN single point with independent-particle optics (11 atoms, 100 k-points, 104 bands, k·p interpolation between the k-points): 55 s on 4 vCPUs (Intel Xeon).", "r²SCAN single point with independent-particle optics (11 atoms, 100 k-points, 1 k-point for the optics, 28 empty bands): 33 s on 4 vCPUs (Intel Xeon).", "Together these used 8.0 vCPU-minutes."]}}